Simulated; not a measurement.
{"formula": "GdCd2", "space_group": "P6/mmm", "property": "optical response and colour of a metal", "method": {"name": "r²SCAN", "program": "dft", "known_error": "In our tests on 21 metals, its reflectance near 633 nm missed the measured one by 4 percentage points in the median, but by 19 to 28 in copper, TiN and AuAl₂, and in an earlier test by 38 in VN."}, "notes": ["The spectrum is that of independent particles, without local fields or spin–orbit coupling. The free electrons' damping isn't calculated, but taken as 0.1 eV. The transitions between bands are smeared by 0.1 eV, and their lifetimes, which would smooth peaks and dips, are left out.", "A reflectance is a flat surface's at normal incidence, and the colour is that of its mirror reflection in daylight. They and ε are means over polarisations. The film is free-standing and has that mean ε, and the sunlight is AM1.5G. The sphere is far smaller than the wavelength, and a value for a range is a mean over photon energy.", "These are the figures of the magnetic order that is given, and can change much with that order. The plasma energy and colour can be far off if the moments are false. r²SCAN misplaces the f levels of Gd, so the transitions from or to them are unreliable.", "The lowest plasmon is taken as the first energy at which ε₁ rises through zero with an ε₂ under 2, or under 5 if that zero is sharp. The strongest peak of energy loss can lie far higher. Over 8 eV ε₁ often grazes zero, so the plasmon can be many eV wide, and another zero could have counted. Its energy hasn't been tested against measurement.", "The remaining notes are on the crystal's structure and ground state.", "r²SCAN can choose the wrong magnetic order in a metal."], "structure": {"cell": {"a": 4.962, "c": 3.464}, "sites": [["Gd", "1a", 0, 0, 0], ["Cd", "2d", "1/3", "2/3", 0.5]], "relaxed_in": "r²SCAN", "starting_structure": "a calculated one from the Materials Project"}, "values": {"unscreened_plasma_energy_of_free_electrons_eV": 4.27, "least_unscreened_plasma_energy_over_polarisations_eV": 3.79, "polarisation_of_plasmon_and_onset": "along c", "lowest_plasmon_eV": 11.23, "interband_onset_eV": null, "reflectance_percent": {"450 nm": 43, "550 nm": 53, "633 nm": 60, "650 nm": 61}, "permittivity_at_633_nm": {"ε1": -6.9, "ε2": 16}, "interband_ε2": {"0.5 eV": 31, "0.75 eV": 29, "1 eV": 30, "1.25 eV": 23, "1.5 eV": 26, "2 eV": 15, "3 eV": 9.6, "5 eV": 7.4}, "plasmonic_quality_−ε1/ε2_at_633_nm": 0.44, "colour_CIELAB": {"L*": 78, "a*": 2, "b*": 11, "C*": 11}, "sunlight_absorbed_by_an_opaque_piece_percent": 43, "daylight_through_a_10_nm_film_percent": 35, "width_of_hyperbolic_range_eV": 0.0, "absorption_of_a_small_sphere_in_water_um2_per_um3": {"400 to 700 nm": 22, "700 to 1350 nm": 5.5}, "mean_interband_ε2_from_800_to_2500_nm": 28}, "ground_state": {"method": "r²SCAN", "program": "dft", "energy_above_hull_meV_per_atom": 0, "magnetic_order": "ferromagnetic"}, "notes_on_the_results": {"notes": ["The free electrons' plasma energy is 4.27 eV (3.8 across c and 5.1 along c). The plasmon is given for light polarised along c, where the crystal conducts best. That polarisation's ε₁ first rises through zero at 3.26 eV, but with an ε₂ of 7.6 that is too damped to count as a plasmon. The lowest zero that is sharp, or has little loss, is the plasmon at 11.23 eV.", "Up to 8 eV, the mean ε₂ of the transitions between bands has a local peak of 12 at 3.6 eV. For light polarised along c, the ε₂ of the transitions between bands is already over 1 at 0.3 eV, the lowest energy that is looked at, so no onset is given. A clear window, in which it stays under 1 just above the plasmon, is looked for only where the plasmon lies under 5 eV.", "At 633 nm, depending on the polarisation, it reflects 57% across c and 66% along c, a contrast of 9 points.", "The absorption of a small sphere of it in water has no strong, clear peak between 0.5 and 5 eV, but rises to 72 μm² per μm³ by 5 eV. The sphere's plasmon needs ε₁ near −3.5 and a small ε₂.", "From 2.48 eV to 3.25 eV, ε₁ is negative for one polarisation and positive for another, and that is the widest of several such stretches. But to count as hyperbolic it has to be larger in size than ε₂ in both, and no such range is 0.05 eV wide. Within that stretch it comes nearest at 2.96 eV, where ε is 2.8 + 11i across c and −2.5 + 7.4i along c."]}, "run_times": {"this_property": ["r²SCAN single point with independent-particle optics (3 atoms, 3,648 k-points, 34 empty bands, spin-polarised): 18 min on 4 vCPUs (AMD EPYC)."]}}